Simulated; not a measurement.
{"formula": "Dy2(SO3)2(SO4)·2H2O", "space_group": "C2/c", "property": "infrared spectrum", "method": {"name": "r²SCAN, from the harmonic vibrations at Γ and the Born charges", "program": "our DFT code", "known_error": "In our tests of r²SCAN on 200 measured infrared and Raman lines of 41 crystals, half of the frequencies were within 1.6% and nine in ten within 7%, soft ones worst, but no intensity was compared with a measurement; none of those tests used our PAW files with 4f in the core."}, "notes": ["By symmetry, the optical modes are 31Ag + 32Bg, seen in Raman spectra alone; and 30Au + 30Bu, seen in infrared spectra alone.", "Only a few kinds of bond are examined in naming a mode's motion, so it may also stretch others.", "The lines are at their harmonic, transverse frequencies. Stability away from Γ wasn't calculated. Intensities are areas, averaged over directions and for a mole of the formula as it's written. A relative one has the largest as 100, and is null where symmetry forbids the line. Brackets give the direction of the field that is absorbed. Only the main shares of the kinetic energy are given.", "Harmonic stretches of bonds to H lie several per cent above the real ones.", "The remaining notes are on the crystal's structure and ground state.", "Dy is calculated as trivalent, with its 4f electrons held in the core, so their moment and levels are left out. Its PAW file is pslibrary's, regenerated with an added f projector that was set by agreement with VASP.", "The gap in r²SCAN is usually too narrow, but the 4f levels that are left out, above all Pr's and Tb's, can really lie inside a wide gap, and make the real one narrower still."], "caution": "Some of these results are doubtful; see the notes after them.", "values": {"infrared_active_lines": 60, "strongest_line_cm-1": 3512, "its_intensity_km_per_mol": 2076, "total_intensity_km_per_mol": 15362, "highest_polar_longitudinal_frequency_cm-1": 3671, "lines": [{"frequency_cm-1": 39, "symmetry": "Bg", "relative_intensity": null, "raman_active": true, "kinetic_energy": "Dy 60%, O 29%"}, {"frequency_cm-1": 45, "symmetry": "Ag", "relative_intensity": null, "raman_active": true, "kinetic_energy": "Dy 56%, O 30%"}, {"frequency_cm-1": 72, "symmetry": "Bg", "relative_intensity": null, "raman_active": true, "kinetic_energy": "O 84%"}, {"frequency_cm-1": 82, "symmetry": "Au (∥ b)", "relative_intensity": 0, "raman_active": false, "kinetic_energy": "Dy 66%, O 26%"}, {"frequency_cm-1": 84, "symmetry": "Bu (⊥ b)", "relative_intensity": 0, "raman_active": false, "kinetic_energy": "O 85%"}, {"frequency_cm-1": 88, "symmetry": "Bg", "relative_intensity": null, "raman_active": true, "kinetic_energy": "O 63%, S 19%, Dy 16%"}, {"frequency_cm-1": 93, "symmetry": "Ag", "relative_intensity": null, "raman_active": true, "kinetic_energy": "Dy 64%, O 32%"}, {"frequency_cm-1": 99, "symmetry": "Bu (⊥ b)", "relative_intensity": 1, "raman_active": false, "kinetic_energy": "O 47%, Dy 30%, S 22%"}, {"frequency_cm-1": 106, "symmetry": "Bg", "relative_intensity": null, "raman_active": true, "kinetic_energy": "O 69%, Dy 18%"}, {"frequency_cm-1": 107, "symmetry": "Ag", "relative_intensity": null, "raman_active": true, "kinetic_energy": "O 42%, Dy 39%, S 17%"}, {"frequency_cm-1": 111, "symmetry": "Ag", "relative_intensity": null, "raman_active": true, "kinetic_energy": "Dy 57%, O 34%"}, {"frequency_cm-1": 112, "symmetry": "Bu (⊥ b)", "relative_intensity": 1, "raman_active": false, "kinetic_energy": "O 65%, Dy 23%"}, {"frequency_cm-1": 117, "symmetry": "Au (∥ b)", "relative_intensity": 0, "raman_active": false, "kinetic_energy": "O 63%, Dy 20%"}, {"frequency_cm-1": 125, "symmetry": "Au (∥ b)", "relative_intensity": 0, "raman_active": false, "kinetic_energy": "O 73%, Dy 17%"}, {"frequency_cm-1": 127, "symmetry": "Bg", "relative_intensity": null, "raman_active": true, "kinetic_energy": "Dy 47%, O 37%, S 16%"}, {"frequency_cm-1": 129, "symmetry": "Bu (⊥ b)", "relative_intensity": 0, "raman_active": false, "kinetic_energy": "O 63%, Dy 18%, S 18%"}, {"frequency_cm-1": 129, "symmetry": "Ag", "relative_intensity": null, "raman_active": true, "kinetic_energy": "O 73%"}, {"frequency_cm-1": 133, "symmetry": "Bg", "relative_intensity": null, "raman_active": true, "kinetic_energy": "O 59%, S 23%, Dy 18%"}, {"frequency_cm-1": 141, "symmetry": "Bu (⊥ b)", "relative_intensity": 7, "raman_active": false, "kinetic_energy": "O 47%, S 27%, Dy 25%"}, {"frequency_cm-1": 142, "symmetry": "Ag", "relative_intensity": null, "raman_active": true, "kinetic_energy": "O 74%, S 18%"}, {"frequency_cm-1": 146, "symmetry": "Au (∥ b)", "relative_intensity": 0, "raman_active": false, "kinetic_energy": "Dy 46%, O 43%"}, {"frequency_cm-1": 152, "symmetry": "Au (∥ b)", "relative_intensity": 3, "raman_active": false, "kinetic_energy": "O 52%, Dy 32%"}, {"frequency_cm-1": 153, "symmetry": "Ag", "relative_intensity": null, "raman_active": true, "kinetic_energy": "O 68%, S 26%"}, {"frequency_cm-1": 155, "symmetry": "Bg", "relative_intensity": null, "raman_active": true, "kinetic_energy": "Dy 56%, O 31%"}, {"frequency_cm-1": 170, "symmetry": "Bg", "relative_intensity": null, "raman_active": true, "kinetic_energy": "O 85%"}, {"frequency_cm-1": 172, "symmetry": "Ag", "relative_intensity": null, "raman_active": true, "kinetic_energy": "O 54%, Dy 33%"}, {"frequency_cm-1": 173, "symmetry": "Au (∥ b)", "relative_intensity": 4, "raman_active": false, "kinetic_energy": "O 55%, Dy 30%"}, {"frequency_cm-1": 174, "symmetry": "Bu (⊥ b)", "relative_intensity": 0, "raman_active": false, "kinetic_energy": "O 73%, Dy 18%"}, {"frequency_cm-1": 174, "symmetry": "Bg", "relative_intensity": null, "raman_active": true, "kinetic_energy": "O 53%, Dy 25%, S 22%"}, {"frequency_cm-1": 180, "symmetry": "Au (∥ b)", "relative_intensity": 8, "raman_active": false, "kinetic_energy": "O 58%, S 25%, Dy 16%", "motion": "shifts SO₃ groups"}, {"frequency_cm-1": 186, "symmetry": "Bu (⊥ b)", "relative_intensity": 1, "raman_active": false, "kinetic_energy": "O 69%, S 15%"}, {"frequency_cm-1": 210, "symmetry": "Bg", "relative_intensity": null, "raman_active": true, "kinetic_energy": "O 65%, Dy 16%"}, {"frequency_cm-1": 213, "symmetry": "Bu (⊥ b)", "relative_intensity": 5, "raman_active": false, "kinetic_energy": "O 68%, S 19%"}, {"frequency_cm-1": 215, "symmetry": "Au (∥ b)", "relative_intensity": 0, "raman_active": false, "kinetic_energy": "O 89%"}, {"frequency_cm-1": 215, "symmetry": "Ag", "relative_intensity": null, "raman_active": true, "kinetic_energy": "O 86%"}, {"frequency_cm-1": 224, "symmetry": "Au (∥ b)", "relative_intensity": 0, "raman_active": false, "kinetic_energy": "O 71%, S 26%", "motion": "turns SO₃ groups"}, {"frequency_cm-1": 225, "symmetry": "Ag", "relative_intensity": null, "raman_active": true, "kinetic_energy": "O 74%, S 22%", "motion": "turns SO₃ groups"}, {"frequency_cm-1": 228, "symmetry": "Bg", "relative_intensity": null, "raman_active": true, "kinetic_energy": "O 84%"}, {"frequency_cm-1": 229, "symmetry": "Bu (⊥ b)", "relative_intensity": 6, "raman_active": false, "kinetic_energy": "O 81%"}, {"frequency_cm-1": 237, "symmetry": "Bu (⊥ b)", "relative_intensity": 24, "raman_active": false, "kinetic_energy": "O 62%, Dy 19%, S 18%", "motion": "stretches Dy–O"}, {"frequency_cm-1": 239, "symmetry": "Bg", "relative_intensity": null, "raman_active": true, "kinetic_energy": "O 81%"}, {"frequency_cm-1": 241, "symmetry": "Bu (⊥ b)", "relative_intensity": 13, "raman_active": false, "kinetic_energy": "O 74%"}, {"frequency_cm-1": 256, "symmetry": "Ag", "relative_intensity": null, "raman_active": true, "kinetic_energy": "O 73%, S 18%"}, {"frequency_cm-1": 260, "symmetry": "Au (∥ b)", "relative_intensity": 1, "raman_active": false, "kinetic_energy": "O 79%"}, {"frequency_cm-1": 266, "symmetry": "Bg", "relative_intensity": null, "raman_active": true, "kinetic_energy": "O 52%, S 31%"}, {"frequency_cm-1": 269, "symmetry": "Bu (⊥ b)", "relative_intensity": 3, "raman_active": false, "kinetic_energy": "O 85%"}, {"frequency_cm-1": 274, "symmetry": "Bg", "relative_intensity": null, "raman_active": true, "kinetic_energy": "O 88%"}, {"frequency_cm-1": 282, "symmetry": "Ag", "relative_intensity": null, "raman_active": true, "kinetic_energy": "O 81%", "motion": "shifts SO₃ groups"}, {"frequency_cm-1": 284, "symmetry": "Au (∥ b)", "relative_intensity": 2, "raman_active": false, "kinetic_energy": "O 83%", "motion": "stretches Dy–O"}, {"frequency_cm-1": 285, "symmetry": "Bg", "relative_intensity": null, "raman_active": true, "kinetic_energy": "O 96%", "motion": "turns SO₃ groups"}, {"frequency_cm-1": 289, "symmetry": "Ag", "relative_intensity": null, "raman_active": true, "kinetic_energy": "O 93%", "motion": "turns SO₃ groups"}, {"frequency_cm-1": 299, "symmetry": "Au (∥ b)", "relative_intensity": 5, "raman_active": false, "kinetic_energy": "O 91%", "motion": "turns SO₃ groups"}, {"frequency_cm-1": 304, "symmetry": "Bu (⊥ b)", "relative_intensity": 0, "raman_active": false, "kinetic_energy": "O 99%", "motion": "turns SO₃ groups"}, {"frequency_cm-1": 344, "symmetry": "Au (∥ b)", "relative_intensity": 2, "raman_active": false, "kinetic_energy": "O 75%, H 18%", "motion": "shifts H₂O groups"}, {"frequency_cm-1": 344, "symmetry": "Bu (⊥ b)", "relative_intensity": 1, "raman_active": false, "kinetic_energy": "O 70%, H 22%", "motion": "shifts H₂O groups"}, {"frequency_cm-1": 346, "symmetry": "Ag", "relative_intensity": null, "raman_active": true, "kinetic_energy": "O 76%, H 17%", "motion": "shifts H₂O groups"}, {"frequency_cm-1": 349, "symmetry": "Bg", "relative_intensity": null, "raman_active": true, "kinetic_energy": "O 77%, H 15%", "motion": "shifts H₂O groups"}, {"frequency_cm-1": 384, "symmetry": "Bu (⊥ b)", "relative_intensity": 7, "raman_active": false, "kinetic_energy": "H 82%, O 17%", "motion": "turns H₂O groups"}, {"frequency_cm-1": 405, "symmetry": "Bg", "relative_intensity": null, "raman_active": true, "kinetic_energy": "H 89%", "motion": "turns H₂O groups"}, {"frequency_cm-1": 436, "symmetry": "Au (∥ b)", "relative_intensity": 0, "raman_active": false, "kinetic_energy": "O 89%"}, {"frequency_cm-1": 437, "symmetry": "Ag", "relative_intensity": null, "raman_active": true, "kinetic_energy": "O 95%", "motion": "bends SO₄ groups"}, {"frequency_cm-1": 444, "symmetry": "Au (∥ b)", "relative_intensity": 1, "raman_active": false, "kinetic_energy": "O 91%"}, {"frequency_cm-1": 455, "symmetry": "Bu (⊥ b)", "relative_intensity": 0, "raman_active": false, "kinetic_energy": "O 81%, S 17%", "motion": "bends SO₃ groups"}, {"frequency_cm-1": 458, "symmetry": "Ag", "relative_intensity": null, "raman_active": true, "kinetic_energy": "O 89%", "motion": "bends SO₃ groups"}, {"frequency_cm-1": 471, "symmetry": "Au (∥ b)", "relative_intensity": 0, "raman_active": false, "kinetic_energy": "O 92%", "motion": "bends SO₄ groups"}, {"frequency_cm-1": 473, "symmetry": "Ag", "relative_intensity": null, "raman_active": true, "kinetic_energy": "O 95%", "motion": "bends SO₄ groups"}, {"frequency_cm-1": 474, "symmetry": "Bg", "relative_intensity": null, "raman_active": true, "kinetic_energy": "O 84%", "motion": "bends SO₃ groups"}, {"frequency_cm-1": 493, "symmetry": "Au (∥ b)", "relative_intensity": 2, "raman_active": false, "kinetic_energy": "H 78%, O 19%", "motion": "turns H₂O groups"}, {"frequency_cm-1": 514, "symmetry": "Ag", "relative_intensity": null, "raman_active": true, "kinetic_energy": "H 81%", "motion": "turns H₂O groups"}, {"frequency_cm-1": 548, "symmetry": "Au (∥ b)", "relative_intensity": 0, "raman_active": false, "kinetic_energy": "O 84%", "motion": "bends SO₃ groups"}, {"frequency_cm-1": 553, "symmetry": "Bg", "relative_intensity": null, "raman_active": true, "kinetic_energy": "O 81%", "motion": "bends SO₃ groups"}, {"frequency_cm-1": 555, "symmetry": "Ag", "relative_intensity": null, "raman_active": true, "kinetic_energy": "O 83%", "motion": "bends SO₃ groups"}, {"frequency_cm-1": 559, "symmetry": "Bu (⊥ b)", "relative_intensity": 10, "raman_active": false, "kinetic_energy": "O 75%, S 17%", "motion": "bends SO₃ groups"}, {"frequency_cm-1": 588, "symmetry": "Ag", "relative_intensity": null, "raman_active": true, "kinetic_energy": "H 64%, O 27%", "motion": "turns H₂O groups"}, {"frequency_cm-1": 591, "symmetry": "Bg", "relative_intensity": null, "raman_active": true, "kinetic_energy": "O 46%, H 39%"}, {"frequency_cm-1": 593, "symmetry": "Bu (⊥ b)", "relative_intensity": 2, "raman_active": false, "kinetic_energy": "O 63%, S 19%, H 18%", "motion": "bends SO₄ groups"}, {"frequency_cm-1": 593, "symmetry": "Au (∥ b)", "relative_intensity": 19, "raman_active": false, "kinetic_energy": "H 55%, O 33%", "motion": "turns H₂O groups"}, {"frequency_cm-1": 602, "symmetry": "Bg", "relative_intensity": null, "raman_active": true, "kinetic_energy": "H 48%, O 41%"}, {"frequency_cm-1": 606, "symmetry": "Bu (⊥ b)", "relative_intensity": 3, "raman_active": false, "kinetic_energy": "H 71%, O 21%", "motion": "turns H₂O groups"}, {"frequency_cm-1": 608, "symmetry": "Bu (⊥ b)", "relative_intensity": 4, "raman_active": false, "kinetic_energy": "H 70%, O 25%", "motion": "turns H₂O groups"}, {"frequency_cm-1": 624, "symmetry": "Au (∥ b)", "relative_intensity": 0, "raman_active": false, "kinetic_energy": "H 54%, O 33%", "motion": "turns H₂O groups"}, {"frequency_cm-1": 625, "symmetry": "Ag", "relative_intensity": null, "raman_active": true, "kinetic_energy": "O 47%, H 34%, S 19%"}, {"frequency_cm-1": 626, "symmetry": "Bu (⊥ b)", "relative_intensity": 4, "raman_active": false, "kinetic_energy": "O 75%, S 23%", "motion": "bends SO₄ groups"}, {"frequency_cm-1": 630, "symmetry": "Bg", "relative_intensity": null, "raman_active": true, "kinetic_energy": "O 78%, S 21%", "motion": "bends SO₄ groups"}, {"frequency_cm-1": 635, "symmetry": "Bg", "relative_intensity": null, "raman_active": true, "kinetic_energy": "H 62%, O 29%", "motion": "turns H₂O groups"}, {"frequency_cm-1": 646, "symmetry": "Au (∥ b)", "relative_intensity": 0, "raman_active": false, "kinetic_energy": "O 46%, H 43%"}, {"frequency_cm-1": 647, "symmetry": "Ag", "relative_intensity": null, "raman_active": true, "kinetic_energy": "O 48%, H 38%"}, {"frequency_cm-1": 675, "symmetry": "Bu (⊥ b)", "relative_intensity": 23, "raman_active": false, "kinetic_energy": "O 56%, S 28%, H 16%", "motion": "bends SO₃ groups"}, {"frequency_cm-1": 692, "symmetry": "Au (∥ b)", "relative_intensity": 2, "raman_active": false, "kinetic_energy": "O 49%, H 28%, S 23%", "motion": "bends SO₃ groups"}, {"frequency_cm-1": 694, "symmetry": "Bg", "relative_intensity": null, "raman_active": true, "kinetic_energy": "O 50%, H 29%, S 21%", "motion": "bends SO₃ groups"}, {"frequency_cm-1": 697, "symmetry": "Ag", "relative_intensity": null, "raman_active": true, "kinetic_energy": "H 46%, O 37%, S 16%"}, {"frequency_cm-1": 836, "symmetry": "Au (∥ b)", "relative_intensity": 78, "raman_active": false, "kinetic_energy": "O 62%, S 37%", "motion": "stretches S–O antisymmetrically"}, {"frequency_cm-1": 840, "symmetry": "Ag", "relative_intensity": null, "raman_active": true, "kinetic_energy": "O 61%, S 38%", "motion": "stretches S–O antisymmetrically"}, {"frequency_cm-1": 874, "symmetry": "Bu (⊥ b)", "relative_intensity": 14, "raman_active": false, "kinetic_energy": "O 65%, S 34%", "motion": "stretches S–O antisymmetrically"}, {"frequency_cm-1": 881, "symmetry": "Bg", "relative_intensity": null, "raman_active": true, "kinetic_energy": "O 65%, S 34%", "motion": "stretches S–O antisymmetrically"}, {"frequency_cm-1": 926, "symmetry": "Bu (⊥ b)", "relative_intensity": 80, "raman_active": false, "kinetic_energy": "O 67%, S 33%", "motion": "stretches S–O"}, {"frequency_cm-1": 937, "symmetry": "Bg", "relative_intensity": null, "raman_active": true, "kinetic_energy": "O 61%, S 36%", "motion": "stretches S–O antisymmetrically"}, {"frequency_cm-1": 945, "symmetry": "Ag", "relative_intensity": null, "raman_active": true, "kinetic_energy": "O 61%, S 36%", "motion": "stretches S–O antisymmetrically"}, {"frequency_cm-1": 973, "symmetry": "Au (∥ b)", "relative_intensity": 2, "raman_active": false, "kinetic_energy": "O 78%, S 22%", "motion": "stretches S–O symmetrically"}, {"frequency_cm-1": 982, "symmetry": "Bg", "relative_intensity": null, "raman_active": true, "kinetic_energy": "O 75%, S 25%", "motion": "stretches S–O"}, {"frequency_cm-1": 983, "symmetry": "Ag", "relative_intensity": null, "raman_active": true, "kinetic_energy": "O 77%, S 22%", "motion": "stretches S–O symmetrically"}, {"frequency_cm-1": 985, "symmetry": "Bu (⊥ b)", "relative_intensity": 51, "raman_active": false, "kinetic_energy": "O 72%, S 27%", "motion": "stretches S–O"}, {"frequency_cm-1": 1012, "symmetry": "Au (∥ b)", "relative_intensity": 0, "raman_active": false, "kinetic_energy": "O 98%", "motion": "stretches S–O symmetrically"}, {"frequency_cm-1": 1013, "symmetry": "Ag", "relative_intensity": null, "raman_active": true, "kinetic_energy": "O 98%", "motion": "stretches S–O symmetrically"}, {"frequency_cm-1": 1039, "symmetry": "Au (∥ b)", "relative_intensity": 0, "raman_active": false, "kinetic_energy": "O 63%, S 34%", "motion": "stretches S–O antisymmetrically"}, {"frequency_cm-1": 1082, "symmetry": "Bu (⊥ b)", "relative_intensity": 56, "raman_active": false, "kinetic_energy": "O 56%, S 44%", "motion": "stretches S–O antisymmetrically"}, {"frequency_cm-1": 1085, "symmetry": "Bg", "relative_intensity": null, "raman_active": true, "kinetic_energy": "O 55%, S 44%", "motion": "stretches S–O antisymmetrically"}, {"frequency_cm-1": 1117, "symmetry": "Ag", "relative_intensity": null, "raman_active": true, "kinetic_energy": "O 57%, S 42%", "motion": "stretches S–O antisymmetrically"}, {"frequency_cm-1": 1119, "symmetry": "Au (∥ b)", "relative_intensity": 51, "raman_active": false, "kinetic_energy": "O 57%, S 42%", "motion": "stretches S–O antisymmetrically"}, {"frequency_cm-1": 1153, "symmetry": "Bu (⊥ b)", "relative_intensity": 31, "raman_active": false, "kinetic_energy": "O 56%, S 43%", "motion": "stretches S–O antisymmetrically"}, {"frequency_cm-1": 1172, "symmetry": "Bg", "relative_intensity": null, "raman_active": true, "kinetic_energy": "O 56%, S 43%", "motion": "stretches S–O antisymmetrically"}, {"frequency_cm-1": 1654, "symmetry": "Au (∥ b)", "relative_intensity": 1, "raman_active": false, "kinetic_energy": "H 92%", "motion": "bends H₂O groups"}, {"frequency_cm-1": 1659, "symmetry": "Bu (⊥ b)", "relative_intensity": 21, "raman_active": false, "kinetic_energy": "H 92%", "motion": "bends H₂O groups"}, {"frequency_cm-1": 1662, "symmetry": "Ag", "relative_intensity": null, "raman_active": true, "kinetic_energy": "H 93%", "motion": "bends H₂O groups"}, {"frequency_cm-1": 1666, "symmetry": "Bg", "relative_intensity": null, "raman_active": true, "kinetic_energy": "H 93%", "motion": "bends H₂O groups"}, {"frequency_cm-1": 3506, "symmetry": "Bg", "relative_intensity": null, "raman_active": true, "kinetic_energy": "H 95%", "motion": "stretches O–H"}, {"frequency_cm-1": 3509, "symmetry": "Ag", "relative_intensity": null, "raman_active": true, "kinetic_energy": "H 95%", "motion": "stretches O–H"}, {"frequency_cm-1": 3512, "symmetry": "Bu (⊥ b)", "relative_intensity": 100, "raman_active": false, "kinetic_energy": "H 95%", "motion": "stretches O–H"}, {"frequency_cm-1": 3516, "symmetry": "Au (∥ b)", "relative_intensity": 8, "raman_active": false, "kinetic_energy": "H 95%", "motion": "stretches O–H"}, {"frequency_cm-1": 3649, "symmetry": "Bu (⊥ b)", "relative_intensity": 13, "raman_active": false, "kinetic_energy": "H 94%", "motion": "stretches O–H"}, {"frequency_cm-1": 3650, "symmetry": "Bg", "relative_intensity": null, "raman_active": true, "kinetic_energy": "H 94%", "motion": "stretches O–H"}, {"frequency_cm-1": 3657, "symmetry": "Ag", "relative_intensity": null, "raman_active": true, "kinetic_energy": "H 94%", "motion": "stretches O–H"}, {"frequency_cm-1": 3657, "symmetry": "Au (∥ b)", "relative_intensity": 64, "raman_active": false, "kinetic_energy": "H 94%", "motion": "stretches O–H"}]}, "structure": {"cell": {"a": 11.633, "b": 6.763, "c": 12.727, "beta": 102.31}, "sites": [["Dy", "8f", 0.1998, 0.0121, 0.1746], ["H", "8f", 0.0079, 0.3054, 0.3596], ["H", "8f", 0.0499, 0.1032, 0.4113], ["S", "4e", 0, 0.6669, 0.25], ["S", "8f", 0.2205, 0.4775, 0.576], ["O", "8f", 0.0204, 0.1781, 0.1214], ["O", "8f", 0.0432, 0.2086, 0.6718], ["O", "8f", 0.0953, 0.4655, 0.807], ["O", "8f", 0.1881, 0.0034, 0.4932], ["O", "8f", 0.2282, 0.1877, 0.3419], ["O", "8f", 0.2441, 0.3471, 0.1556]], "relaxed_in": "r²SCAN", "starting_structure": "a measured one from the Crystallography Open Database"}, "ground_state": {"method": "r²SCAN", "program": "our DFT code", "energy_above_hull_meV_per_atom": 29, "magnetic_order_without_4f_moments": "none"}, "notes_on_the_results": {"notes": ["The second strongest line, at 926 cm⁻¹, is 80% as strong as the strongest, so a small error could make them change places.", "The Born charges, as means over directions and each element's atoms, are 4.03 for Dy, 0.57 for H, 2.96 for S and −1.60 for O. A line's dipole needn't follow from the mean Born charges, since their principal values run from 0.30 to 1.06 for H, from 1.33 to 4.36 for S and from −3.24 to −0.75 for O."]}, "run_times": {"this_property": ["Our DFT code, r²SCAN DFPT Γ-point phonons, permittivity and Born charges with their ground state (42 atoms, 24 k-points): 21 min on 16 vCPUs (Intel Xeon)."]}}